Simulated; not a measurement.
{"subject": "Segregation of S to the coincidence interface of Rh(111) with N-terminated wurtzite AlN(000-1)", "series": ["Guests at the coincidence interface of Rh(111) with N-terminated wurtzite AlN(000-1), in which the guest changes", "S at the interfaces of Rh (fcc), in which the other material or the faces that meet changes"], "method": "Plane-wave PAW r²SCAN, at a cutoff of 510 eV, with no spin–orbit coupling, zero-point energy or entropy. The periodic cell has 156 sites and one guest for every 0.75 nm² of the interface, 9.3 Å from its images. Its size is fixed, and its second interface, whose atoms are held, is 15.3 Å away across the Rh. The learned potential PET-MAD proposed forms at the interface from 50 starts. r²SCAN relaxed 6 of those forms, mostly the likeliest to be lowest. The perfect crystal, in a cell of 108 sites, was searched likewise. The starts had the guest both on sites and in holes, and an atom that it replaces goes to the perfect crystal. A guest beside a vacancy wasn't tried, and a large one may lie lower there. Nor was it tried on the sites of the AlN or inside that, where it may lie lower. Relaxations ran to 0.015 eV/Å, looser than the program's default, on 6 k-points with a Gaussian smearing of 0.25 eV. Each energy is a single point on 30 k-points, at a smearing of 0.15 eV, with a search for lower electronic states, extrapolated to no smearing. In those the program solves a few k-points and interpolates to the rest, which isn't its default, and the search's trials take a coarser mesh. The other cells' meshes are about as dense. The other methods are such single points on r²SCAN's lowest structures, scaled to their own volume of Rh: PBEsol (480 eV, lengths × 0.9943) and RPBE (480 eV, lengths × 1.0142). Neighbours are an element's atoms up to 1.25 times as far as its nearest. A segregation energy is a form's energy less that of the guest's lowest form in the perfect crystal, so a negative one means that the interface binds it. Whether the guest would dissolve or precipitate isn't tested.", "known_errors": "In our tests on 6 cases at interfaces, twice the area moved the lowest segregation energy by 0.04 eV on average (8% of the mean size, and at most 0.11 eV), and the change in the work of separation by 0.07 eV on average (8% of the mean size, and at most 0.18 eV). Harder searches on other potentials found a form over 0.05 eV lower, in the bulk or at the interface, in none of 20 random cases, and on the faces in 4 of 20. None of those tests had a compound wire or SiO2. ", "lab_check": "Too few measurements could be compared to pass or fail our segregation energies at interfaces. Against the only one, a loosely measured enthalpy at Al's interface with Al₂O₃, r²SCAN bound the guest too weakly, by 57% of the measured size.", "clean_interface": {"method": "r²SCAN", "surface_cells_of_wire_and_partner": [4, 3], "angle_between_their_shortest_lattice_vectors_deg": 30.0, "wire_strain_percent": 0, "partner_principal_strains_percent": [-0.1, -0.1], "wire_thickness_A": 15.3, "partner_thickness_A": 10.3, "wire_atoms_in_a_full_layer": 12, "wire_atoms_added_at_the_interface": 0, "wires_outer_layers": [{"atoms": 12, "spacing_from_the_partners_first_layer_A": 2.05}], "pairs_across_the_interface": {"Rh-Al": {"shortest_A": 2.76, "within_3.16_A": {"pairs_per_nm2": 12.0, "mean_A": 2.76}}, "Rh-N": {"shortest_A": 2.16, "within_2.56_A": {"pairs_per_nm2": 12.0, "mean_A": 2.16}}}, "work_of_separation_J_m2": 3.17, "work_of_parting_one_layer_within_the_wire_J_m2": 4.23, "found_by": "learned potentials' searches over translations and the number of the wire's atoms, with the lowest forms relaxed in r²SCAN. The orientation and termination were chosen, and the interface was kept sharp."}, "in_the_perfect_crystal": [{"form": "in place of Rh", "r²SCAN": {"site_without_the_guest": {"neighbours": "12 Rh at a mean 2.69 Å", "Voronoi_volume_A3": 13.7}, "guest_off_that_site_A": 0.58, "guest_to_neighbours_A": {"Rh": [2.33, 2.33, 2.34, 2.34, 2.76, 2.76, 2.77, 2.77]}, "guest_Voronoi_volume_A3": 13.6, "largest_move_of_the_host_A": 0.03, "guest_Bader_charge_e": -0.33}}, {"form": "interstitial", "r²SCAN": {"nearest_site_of_the_clean_cell_A": 1.9, "guest_to_neighbours_A": {"Rh": [2.13, 2.13, 2.13, 2.13, 2.13, 2.13]}, "guest_Voronoi_volume_A3": 9.7, "largest_move_of_the_host_A": 0.23, "guest_Bader_charge_e": -0.2, "above_the_lowest_eV": 0.86}}], "at_the_interface": [{"form": "in place of Rh, 1.1 Å from the plane (the roomiest site)", "such_places_per_nm2": 4.0, "r²SCAN": {"site_without_the_guest": {"neighbours": "9 Rh at a mean 2.66 Å, 3 N at a mean 2.79 Å and 3 Al at a mean 3.21 Å", "Voronoi_volume_A3": 13.8}, "guest_off_that_site_A": 0.4, "guest_to_neighbours_A": {"Rh": [2.35, 2.35, 2.35, 2.36, 2.36, 2.36, 2.94, 2.94, 2.94], "N": [3.16, 3.16, 3.16]}, "guest_Voronoi_volume_A3": 12.9, "largest_move_of_the_host_A": 0.28, "guest_Bader_charge_e": -0.29, "segregation_energy_eV": -1.76}}, {"form": "in place of Rh, 1.5 Å from the plane (the tightest site)", "such_places_per_nm2": 11.99, "r²SCAN": {"site_without_the_guest": {"neighbours": "1 N at a mean 2.16 Å, 9 Rh at a mean 2.69 Å and 3 Al at a mean 3.21 Å", "Voronoi_volume_A3": 13.4}, "guest_off_that_site_A": 0.63, "guest_to_neighbours_A": {"Rh": [2.28, 2.31, 2.31, 2.43, 2.44, 2.57, 2.8], "N": [2.95, 3.28, 3.33], "Al": [3.08]}, "guest_Voronoi_volume_A3": 12.8, "largest_move_of_the_host_A": 0.79, "guest_Bader_charge_e": -0.34, "segregation_energy_eV": -1.15}}, {"form": "in place of Rh, 2.5 Å from the plane", "such_places_per_nm2": 4.0, "r²SCAN": {"site_without_the_guest": {"neighbours": "12 Rh at a mean 2.69 Å", "Voronoi_volume_A3": 13.7}, "guest_off_that_site_A": 0.63, "guest_to_neighbours_A": {"Rh": [2.27, 2.28, 2.28, 2.62, 2.62, 2.65, 2.83]}, "guest_Voronoi_volume_A3": 13.5, "largest_move_of_the_host_A": 0.11, "guest_Bader_charge_e": -0.29, "segregation_energy_eV": -0.42}}, {"form": "in place of Rh, 2.6 Å from the plane", "such_places_per_nm2": 11.99, "r²SCAN": {"site_without_the_guest": {"neighbours": "12 Rh at a mean 2.68 Å", "Voronoi_volume_A3": 13.6}, "guest_off_that_site_A": 0.72, "guest_to_neighbours_A": {"Rh": [2.22, 2.29, 2.36, 2.42, 2.43]}, "guest_Voronoi_volume_A3": 13.5, "largest_move_of_the_host_A": 0.17, "guest_Bader_charge_e": -0.29, "segregation_energy_eV": -0.34}}, {"form": "interstitial, 2.0 Å from the plane", "such_places_per_nm2": 4.0, "r²SCAN": {"nearest_site_of_the_clean_cell_A": 1.85, "guest_to_neighbours_A": {"Rh": [2.14, 2.14, 2.14, 2.17, 2.17, 2.17]}, "guest_Voronoi_volume_A3": 10.0, "largest_move_of_the_host_A": 0.3, "guest_Bader_charge_e": -0.21, "segregation_energy_eV": 0.11}}], "lowest_form": {"segregation_energy_eV": {"r²SCAN": -1.76, "PBEsol": -1.64, "RPBE": -1.66}, "agreement": "The methods agree on the sign. In r²SCAN, PBEsol and RPBE the interface binds the guest. They span 0.12 eV, or 7% of the largest."}, "cohesion": {"method": "The cell is parted between its two materials by 13 Å of vacuum, with a dipole correction, and relaxed. The change in the work of separation is the guest's energy on the faces less that in its lowest form at the interface (Rice and Wang's measure), so a positive one strengthens it and a negative one embrittles it. This is ideal brittle parting, with no plasticity, and it matters only as far as the guest gathers there. r²SCAN relaxed 7 forms on the faces, all but one from the potential. The two materials stay joined at the cell's second interface.", "lab_check": "This sort missed its lab check, of the sign of a guest's effect on adhesion. With the guest in the lowest form that counted on either face, r²SCAN (in some cases r²SCAN+rVV10) had the right sign in 12 of 13 cases where it lowers a measured adhesion, and in 6 of 11 where it raises one (3 of 11 before we found values on oxides' faces unsound, and stopped counting them). With the guest kept on the wire's face those were 9 of 13 and 9 of 11. Most of the measurements are loose, and a bare face can be far more reactive than a real one.", "doubts": ["Some of these results are doubtful; see the notes after them."], "with_the_guest_on_the_face_of_the_wire": {"form": "added, 1.7 Å beyond the outermost plane of the face of Rh", "r²SCAN": {"guest_to_neighbours_A": {"Rh": [2.24, 2.24, 2.25]}, "largest_move_of_the_host_A": 0.1, "guest_Bader_charge_e": -0.29, "change_in_work_function_eV": 0.06, "segregation_energy_eV": -3.51}, "change_in_work_of_separation_eV_per_guest": {"r²SCAN": -1.75, "PBEsol": -1.82, "RPBE": -1.67}, "at_this_coverage": {"r²SCAN": {"J_m2": -0.37, "percent_of_the_clean_work": -11.8}}, "agreement": "The methods agree on the sign. In r²SCAN, PBEsol and RPBE it lowers the work of separation of the interface. They span 0.15 eV, or 8% of the largest."}, "with_the_guest_on_the_face_of_the_other_material": {"form": "added, 0.9 Å beyond the outermost plane of the face of AlN", "r²SCAN": {"guest_to_neighbours_A": {"N": [1.71, 1.71, 1.72]}, "largest_move_of_the_host_A": 0.41, "guest_Bader_charge_e": 1.46, "change_in_work_function_eV": 0.25, "segregation_energy_eV": -2.03}, "change_in_work_of_separation_eV_per_guest": {"r²SCAN": -0.26, "PBEsol": -1.94, "RPBE": -0.91}, "at_this_coverage": {"r²SCAN": {"J_m2": -0.06, "percent_of_the_clean_work": -1.8}}, "agreement": "The methods agree on the sign. In r²SCAN, PBEsol and RPBE it lowers the work of this parting, which isn't the easiest. They span 1.68 eV, or 87% of the largest."}, "notes_on_the_results": {"doubts": ["In r²SCAN, PBEsol and RPBE, on the faces, the cell without the guest is magnetic, and the guest can change its moments."]}}, "structure": {"about": "The lowest form at the interface, relaxed in r²SCAN, in Å, from the guest outwards. The interface is normal to z.", "cell": [[8.062, 4.655, 0.0], [-8.062, 4.655, 0.0], [0.0, 0.0, 25.619]], "atoms": "S 0.00 0.00 0.00; Rh 2.29 -0.03 0.54; Rh -1.17 -1.97 0.54; Rh -1.12 2.00 0.54; Rh -1.39 0.76 -1.75; Rh 0.04 -1.58 -1.75; Rh 1.35 0.82 -1.76; Rh 1.44 -2.51 0.52; Rh 1.46 2.50 0.52; Rh -2.89 0.01 0.52; N -0.91 -1.57 2.59; N -0.90 1.57 2.59; N 1.81 -0.01 2.59; Rh -2.69 -1.56 -1.67; Rh 0.00 3.11 -1.67; Rh 2.69 -1.55 -1.67; Al -1.78 0.01 3.10; Al 0.89 -1.54 3.10; Al 0.89 1.54 3.10; Rh -1.35 -0.78 -3.92; Rh 0.00 1.56 -3.92; Rh 1.35 -0.78 -3.92; N -3.56 0.00 2.55; N 1.78 -3.08 2.55; N 1.78 3.08 2.55; Rh -2.65 3.09 -1.70; Rh -1.35 -3.84 -1.70; Rh 4.01 0.75 -1.70; Rh -4.05 0.83 -1.72; Rh 4.10 -2.18 0.50; Rh 4.12 2.19 0.50; Al -1.79 -3.11 3.07; Al -1.79 3.11 3.07; Al 3.59 0.00 3.07; Rh -2.70 1.56 -3.92; Rh 0.00 -3.12 -3.92; Rh 2.70 1.56 -3.92; N -1.79 0.00 5.00; N 0.89 -1.55 5.00; N 0.90 1.55 5.00; N 4.47 -1.56 2.51; N 4.47 1.57 2.51; Rh -5.38 0.00 0.36; Rh 5.38 0.00 0.39; Al -4.48 -1.55 3.07; Al -4.48 1.55 3.07; Rh -2.68 -3.10 -3.89; Rh -1.34 3.87 -3.89; Rh 4.03 -0.77 -3.89; Rh -4.02 -0.77 -3.91; Rh 1.35 3.87 -3.91; Rh 2.68 -3.10 -3.91; Rh -5.32 -1.56 -1.72; Al -0.90 -1.56 5.57; Al -0.90 1.56 5.57; Al 1.80 0.00 5.57; Rh 0.00 0.00 -6.10; N -1.80 -3.11 4.98; N -1.80 3.11 4.98; N 3.60 0.00 4.98; Al -3.58 0.00 5.56; Al 1.79 -3.10 5.56; Al 1.79 3.10 5.56; Rh -2.69 0.00 -6.10; Rh 1.34 2.33 -6.10; Rh 1.35 -2.33 -6.10; Rh -1.35 -2.33 -6.10; Rh -1.34 2.33 -6.10; Rh 2.69 0.00 -6.10; N -4.48 -1.55 4.98; N -4.48 1.55 4.98; Rh -6.75 0.73 -1.72; Al 4.48 -1.55 5.57; Al 4.48 1.55 5.57; N 7.18 0.00 2.51; Rh -4.03 -2.32 -6.10; Rh 0.00 4.65 -6.10; Rh 4.03 -2.33 -6.10; N -0.89 -1.55 7.47; N -0.89 1.55 7.47; N 1.80 0.00 7.47; Al -7.16 0.00 3.07; Rh 7.90 -0.01 0.50; Rh 5.38 0.00 -6.09; Rh -5.37 0.00 -6.10; Al -1.79 0.00 8.05; Al 0.90 -1.55 8.05; Al 0.90 1.55 8.05; N -3.58 0.00 7.47; N 1.79 -3.10 7.47; N 1.80 3.11 7.47; Rh -1.34 0.77 -8.29; Rh 0.01 -1.55 -8.29; Rh 1.34 0.78 -8.29; N -7.16 0.00 4.98; Al -1.79 -3.10 8.05; Al -1.79 3.10 8.05; Al 3.58 0.00 8.05; N 4.48 -1.55 7.47; N 4.48 1.55 7.47; Rh -2.69 -1.55 -8.29; Rh 2.69 -1.55 -8.29; Rh 0.00 3.11 -8.29; Al 7.17 0.00 5.57; Rh -1.35 -3.87 -8.29; Rh -2.68 3.11 -8.29; Rh 4.03 0.77 -8.29; Rh -4.03 0.78 -8.29; Al -4.48 -1.55 8.05; Al -4.48 1.55 8.05; Rh -5.37 -1.55 -8.29; N -1.80 0.00 9.95; N 0.90 -1.56 9.95; N 0.90 1.56 9.95; N 7.17 0.00 7.47; N -1.79 -3.10 9.95; N -1.79 3.10 9.95; N 3.58 0.00 9.95; Rh -1.33 -0.79 -10.47; Rh 1.35 -0.76 -10.47; Rh -0.02 1.55 -10.47; Rh -6.72 0.77 -8.29; Al -0.88 -1.53 10.58; Al -0.88 1.53 10.58; Al 1.77 0.00 10.58; Al -7.17 0.00 8.05; Rh -2.69 1.55 -10.46; Rh 0.00 -3.10 -10.46; Rh 2.69 1.55 -10.46; N -4.47 -1.56 9.95; N -4.47 1.56 9.95; Al -3.60 0.00 10.58; Al 1.80 -3.12 10.58; Al 1.80 3.12 10.58; Rh -4.02 -0.76 -10.47; Rh 2.67 -3.10 -10.47; Rh 1.36 3.86 -10.47; Rh 4.04 -0.79 -10.47; Al 4.49 -1.53 10.58; Al 4.49 1.54 10.58; Rh 5.36 1.55 -10.47; N -7.17 0.00 9.95; Rh 6.73 -0.76 -10.47; Rh 0.00 0.00 -12.69; Al 7.15 0.00 10.58; Rh -2.68 0.00 -12.65; Rh 1.34 -2.32 -12.65; Rh 1.35 2.32 -12.65; Rh -1.34 -2.33 -12.65; Rh -1.34 2.33 -12.65; Rh 2.69 0.00 -12.65; Rh 0.01 -4.65 -12.65; Rh -4.03 2.32 -12.65; Rh -4.03 -2.32 -12.65; Rh -5.37 0.00 -12.69; Rh 5.38 0.00 -12.69"}, "run_times": ["relaxations with the learned potential PET-MAD, which propose the guest's sites, 3 runs (108 to 156 atoms): 82 to 320 s each on 16 vCPUs (AMD EPYC, Intel Xeon).", "r²SCAN relaxation, 14 runs (108 to 157 atoms): 135 to 1,150 s each on 8 vCPUs (AMD EPYC, Intel Xeon).", "r²SCAN single point, with a search for lower electronic states, in the DFT code, 4 runs (108 to 156 atoms): 35 to 165 s each on one H200.", "PBEsol stresses of the perfect crystal, for its lattice, in the DFT code (1 atoms): 6 s on 16 vCPUs (AMD EPYC).", "PBEsol single point, with a search for lower electronic states, in the DFT code, 3 runs (108 to 156 atoms): 25 to 30 s each on one H200.", "PBEsol single point, with a search for lower electronic states, in the DFT code, 4 runs (108 to 157 atoms): 25 to 83 s each on one H100.", "RPBE stresses of the perfect crystal, for its lattice, in the DFT code (1 atoms): 5 s on 16 vCPUs (AMD EPYC).", "RPBE single point, with a search for lower electronic states, in the DFT code, 4 runs (108 to 156 atoms): 24 to 33 s each on one H200.", "r²SCAN single point, with a search for lower electronic states, in the DFT code, 6 runs (156 to 157 atoms): 815 to 2,711 s each on 16 vCPUs (AMD EPYC, AMD EPYC 9755, Intel Xeon).", "PBEsol single point, with a search for lower electronic states, in the DFT code (156 atoms): 622 s on 16 vCPUs (Intel Xeon).", "RPBE single point, with a search for lower electronic states, in the DFT code (156 atoms): 458 s on 16 vCPUs (Intel Xeon).", "r²SCAN relaxation (156 atoms): 34 s on one H200.", "r²SCAN relaxation, 5 runs (156 to 157 atoms): 1,976 to 3,485 s each on 16 vCPUs (AMD EPYC, Intel Xeon).", "r²SCAN relaxation, in which at least one calculation stopped for want of memory, 2 runs: 1,549 to 3,589 s each on 16 vCPUs (Intel Xeon).", "r²SCAN relaxation, 2 runs (157 atoms): 1,439 to 1,833 s each on 32 vCPUs (AMD EPYC 9755, Intel Xeon).", "r²SCAN relaxation, 2 runs (156 atoms): 37 to 66 s each on one H100.", "r²SCAN single point, with a search for lower electronic states, in the DFT code, 4 runs (156 to 157 atoms): 66 to 175 s each on one H100.", "RPBE single point, with a search for lower electronic states, in the DFT code, 3 runs (156 to 157 atoms): 40 to 114 s each on one H100."]}